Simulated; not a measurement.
{"formula": "YNb2B6", "space_group": "P6/mmm", "property": "optical response and colour of a metal", "method": {"name": "r²SCAN", "program": "dft", "known_error": "In our tests on 21 metals, its reflectance near 633 nm missed the measured one by 4 percentage points in the median, but by 19 to 28 in copper, TiN and AuAl₂, and in an earlier test by 38 in VN."}, "notes": ["The spectrum is that of independent particles, without local fields or spin–orbit coupling. The free electrons' damping isn't calculated, but taken as 0.1 eV. The transitions between bands are smeared by 0.1 eV, and their lifetimes, which would smooth peaks and dips, are left out.", "A reflectance is a flat surface's at normal incidence, and the colour is that of its mirror reflection in daylight. They and ε are means over polarisations. The film is free-standing and has that mean ε, and the sunlight is AM1.5G. The sphere is far smaller than the wavelength, and a value for a range is a mean over photon energy.", "The lowest plasmon is taken as the first energy at which ε₁ rises through zero with an ε₂ under 2, or under 5 if that zero is sharp. The strongest peak of energy loss can lie far higher. Over 8 eV ε₁ often grazes zero, so the plasmon can be many eV wide, and another zero could have counted. Its energy hasn't been tested against measurement."], "values": {"unscreened_plasma_energy_of_free_electrons_eV": 5.83, "least_unscreened_plasma_energy_over_polarisations_eV": 5.57, "polarisation_of_plasmon_and_onset": "none, as they are those of the mean ε", "lowest_plasmon_eV": 21.05, "interband_onset_eV": null, "reflectance_percent": {"450 nm": 47, "550 nm": 50, "633 nm": 49, "650 nm": 49}, "permittivity_at_633_nm": {"ε1": 1.6, "ε2": 17}, "interband_ε2": {"0.5 eV": 58, "0.75 eV": 31, "1 eV": 23, "1.25 eV": 18, "1.5 eV": 17, "2 eV": 17, "3 eV": 14, "5 eV": 9.1}, "colour_CIELAB": {"L*": 76, "a*": -1, "b*": 3, "C*": 3}, "sunlight_absorbed_by_an_opaque_piece_percent": 41, "daylight_through_a_10_nm_film_percent": 26, "width_of_hyperbolic_range_eV": 0.0, "absorption_of_a_small_sphere_in_water_um2_per_um3": {"400 to 700 nm": 16, "700 to 1350 nm": 6.8}, "mean_interband_ε2_from_800_to_2500_nm": 26}, "structure": {"cell": {"a": 5.453, "c": 3.497}, "sites": [["Y", "1a", 0, 0, 0], ["Nb", "2c", "1/3", "2/3", 0], ["B", "6k", 0.3392, 0, 0.5]], "relaxed_in": "r²SCAN", "starting_structure": "a calculated one from the Alexandria database"}, "ground_state": {"method": "r²SCAN", "program": "dft", "energy_above_hull_meV_per_atom": 47, "magnetic_order": "none"}, "notes_on_the_results": {"notes": ["The free electrons' plasma energy is 5.83 eV (6.0 across c and 5.6 along c). The mean ε₁ first rises through zero at 1.75 eV, but with an ε₂ of 16 that is too damped to count as a plasmon. The lowest zero that is sharp, or has little loss, is the plasmon at 21.05 eV.", "The mean ε₂ of the transitions between bands is already over 1 at 0.3 eV, the lowest energy that is looked at, so no onset is given. A clear window, in which it stays under 1 just above the plasmon, is looked for only where the plasmon lies under 5 eV.", "At 633 nm, depending on the polarisation, it reflects 48% across c and 53% along c, a contrast of 5 points.", "The absorption of a small sphere of it in water has no strong, clear peak between 0.5 and 5 eV, but rises to 39 μm² per μm³ by 5 eV. The sphere's plasmon needs ε₁ near −3.5 and a small ε₂.", "From 6.76 eV to 7.57 eV, ε₁ is negative for one polarisation and positive for another, and that is the widest of several such stretches. But to count as hyperbolic it has to be larger in size than ε₂ in both, and no such range is 0.05 eV wide. Within that stretch it comes nearest at 7.37 eV, where ε is 0.81 + 8.9i across c and −0.89 + 9.1i along c."]}, "run_times": {"this_property": ["r²SCAN single point with independent-particle optics (9 atoms, 832 k-points, 76 bands, k·p interpolation between the k-points): 27 s on 4 vCPUs (AMD EPYC)."]}}